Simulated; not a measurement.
{"material": "ErS on c-BN(110)", "family": "contacts to nitride semiconductors", "design": {"semiconductor": "c-BN", "face": "(110)", "contact": "ErS"}, "name": "ErS on c-BN(110)", "semiconductor": "c-BN", "semiconductor_face": "(110)", "contact": "ErS", "contact_structure": "relaxed from COD 1527342", "contact_space_group": "Fm-3m", "spin": "none, so any magnetic order is left out", "terminating_element": null, "segregated_element": null, "method": "Periodic cells of alternating semiconductor and contact, each with two interfaces and its own orientation of the contact, which takes the strain. The learned potential PET-MAD chose each cell's endings and arrangement. Our DFT code then relaxed all but the semiconductor's middle in r²SCAN (PAW, 480 eV). A barrier joins r²SCAN's Fermi level to the bulk's HSE06 band edges through the electrostatic potential in that middle, with spin–orbit coupling in the valence edge. It and the interface energy are means of the cell's two interfaces. The interface energy is against the bulk semiconductor and the strained contact, whose strain energy is the learned potential's, at the chemical potentials given, which are in the middle of any range that is left free, and against the pure element for any added atoms. That with no reservoir has each cell at the potentials that favour it least, of those that the two crystals allow. A relaxation has settled once its forces are under 0.12 eV/Å and the next step promises under 0.03 eV, or once they are under 0.35 eV/Å and two steps have gained under 0.03 eV.", "check_against_measurements": {"summary": "This method failed its comparison with measurements on such contacts. Against published electron barriers of 13 contacts on GaN and AlN, it was 1.16 eV off (root mean square), though studies of n-type and p-type layers differ by more than that among themselves. Within one study, the difference between two contacts was 1.00 eV off, which is worse than the 0.42 eV of predicting none. AlGaN₂, BN, most compounds and interface energies are unchecked. That comparison came before the search was made to favour stoichiometric faces, and a rerun of most of its cases was still worse than predicting none. The calculated gaps of GaN and AlN are 3.15 and 5.61 eV, against a measured 3.43 (Liu et al., MRS Proceedings) and 6.02 (Physical Review B 82, 075208, 2010). So these values are this method's, and aren't known to be a real contact's.", "properties": {}}, "known_limit": "Where our DFT code holds a lanthanide's 4f shell in the core, it uses pslibrary's PAW files with an added f projector. That projector was set by agreement with VASP, so a repeat in VASP isn't wholly independent.", "notes": ["the 4f electrons of Er are held in the core, as for a trivalent atom", "every interface is clean and at 0 K; the search lets the outer 3 to 4 Å of each crystal mix, which for a reactive metal can take up most or all of the contact, as that may be only 11 Å thick", "the search is short and can miss the lowest arrangement, and the barriers have no image lowering or band bending", "the k-mesh is shifted to leave out the zone's centre, so states at a band's very edge aren't sampled; a negative barrier means that the Fermi level lies in the band, and its size is rough", "VASP supplied the band edges' small steps from the k-mesh to the true extrema, and the spin–orbit shift", "the learned potential was given Y in place of Er", "in choosing the cells, any more or less N than a stoichiometric face has was priced at whichever end of the semiconductor's range of chemical potentials favours it least"], "caution": "Some of these results are doubtful; see the notes after them.", "electron_barrier_eV": 2.14, "hole_barrier_eV": 3.64, "hse06_band_gap_eV": 5.78, "interface_energy_J_per_m2": 2.31, "interface_energy_with_no_reservoir_J_per_m2": 3.21, "values_are": "means over the cells", "cells_without_a_result": 0, "barrier_standard_error_eV": 0.18, "barrier_standard_error_is": "from the difference between a cell's two interfaces", "chemical_potentials_against_the_elements_eV": {"B": -1.32, "N": -1.32, "Er": -2.24, "S": -2.24}, "cells": [{"contact_face": "(100)", "contact_strains_percent": [-0.4, -6.1], "area_angstrom2": 55.4, "formula": "B96Er18N96S20", "electron_barrier_eV": 2.16, "hole_barrier_eV": 3.62, "interface_energy_J_per_m2": 2.03, "k_mesh": [4, 4, 1], "largest_force_eV_per_angstrom": 0.271, "relaxation_settled": false, "thickest_mixed_layer_angstrom": 0.0, "contact_atoms": 38, "contact_atoms_over_3.6_angstrom_from_the_semiconductors": 24, "structure_from_the_learned_potential": {"lattice_angstrom": [[0.0, 7.227, 0.0], [-7.665, 0.0, 0.0], [-0.01, 1.811, 35.826]], "species": ["S", "S", "Er", "Er", "Er", "Er", "S", "S", "S", "S", "S", "S", "Er", "Er", "Er", "N", "N", "N", "N", "N", "N", "B", "B", "B", "B", "B", "B", "N", "N", "N", "N", "B", "B", "N", "N", "B", "B", "B", "B", "N", "N", "N", "N", "N", "N", "B", "B", "B", "B", "B", "B", "N", "N", "N", "N", "B", "B", "B", "N", "B", "B", "N", "B", "N", "N", "N", "N", "N", "N", "B", "B", "B", "B", "B", "B", "N", "N", "N", "N", "N", "N", "B", "B", "B", "B", "B", "B", "N", "N", "N", "N", "N", "N", "B", "B", "B", "B", "B", "B", "N", "N", "N", "N", "N", "N", "B", "B", "B", "B", "B", "B", "N", "N", "N", "N", "N", "N", "B", "B", "B", "B", "B", "B", "N", "N", "N", "N", "N", "N", "B", "B", "B", "B", "B", "B", "N", "N", "N", "N", "N", "N", "B", "B", "B", "B", "B", "B", "B", "B", "B", "B", "N", "B", "N", "B", "N", "N", "N", "N", "B", "B", "B", "N", "B", "N", "B", "N", "N", "B", "N", "N", "B", "B", "B", "B", "B", "B", "N", "N", "N", "N", "N", "N", "B", "B", "B", "B", "N", "N", "B", "B", "N", "N", "N", "N", "B", "B", "B", "B", "B", "B", "N", "N", "N", "N", "N", "N", "Er", "Er", "Er", "S", "S", "S", "S", "S", "S", "Er", "Er", "Er", "Er", "S", "S", "Er", "Er", "Er", "Er", "S", "S", "S", "S"], "cartesian_positions_angstrom": [[-2.544, 2.931, -15.166], [-6.376, 6.546, -15.015], [-4.461, 4.732, -15.158], [-4.464, 1.13, -15.168], [-0.623, 1.13, -15.166], [-0.626, 4.731, -15.157], [-6.376, 2.934, -15.02], [-2.544, 6.549, -15.042], [-0.623, 4.715, -12.404], [-4.475, 4.718, -12.404], [-0.614, 1.147, -12.406], [-4.484, 1.144, -12.407], [-2.548, 6.563, -12.143], [-6.384, 6.553, -11.85], [-6.381, 2.95, -11.796], [-2.557, 6.193, -9.667], [-5.136, 6.199, -9.606], [-5.133, 2.607, -9.597], [-2.553, 2.612, -9.6], [-7.644, 6.206, -9.606], [-7.634, 2.612, -9.594], [-3.822, 1.954, -9.36], [-1.281, 1.959, -9.362], [-3.843, 5.532, -9.361], [-1.27, 5.535, -9.362], [-6.392, 5.524, -9.296], [-6.384, 1.927, -9.271], [-1.273, 0.838, -8.363], [-3.837, 0.839, -8.356], [-1.27, 4.46, -8.344], [-3.833, 4.457, -8.343], [-2.552, 3.572, -8.321], [-2.556, -0.02, -8.314], [-6.384, 0.828, -8.309], [-6.386, 4.453, -8.304], [-5.108, -0.037, -8.289], [-5.112, 3.585, -8.287], [0.003, -0.032, -8.287], [-7.659, 3.582, -8.276], [-2.553, 6.308, -7.039], [-2.553, 2.691, -7.023], [-5.108, 6.302, -7.015], [-0.004, 6.302, -7.021], [-5.108, 2.687, -7.024], [0.0, 2.684, -7.013], [-1.279, 5.412, -6.984], [-1.278, 1.796, -6.987], [-3.829, 5.412, -6.986], [-3.828, 1.797, -6.983], [-6.389, 5.411, -6.965], [-6.386, 1.792, -6.967], [-3.834, 4.501, -5.75], [-3.834, 0.886, -5.747], [-1.278, 0.886, -5.751], [-1.277, 4.501, -5.749], [-2.555, -0.007, -5.726], [-2.555, 3.606, -5.727], [-5.108, 3.602, -5.725], [-6.384, 4.5, -5.741], [0.002, 3.605, -5.72], [-7.668, -0.012, -5.722], [-6.389, 0.884, -5.74], [-5.108, -0.009, -5.719], [-2.557, 6.311, -4.473], [-5.111, 2.702, -4.471], [-0.003, 2.702, -4.468], [-2.558, 2.701, -4.473], [-7.667, 6.316, -4.469], [-5.108, 6.312, -4.47], [-3.832, 5.414, -4.453], [-3.833, 1.804, -4.45], [-1.277, 5.418, -4.453], [-1.279, 1.804, -4.453], [-6.388, 5.416, -4.453], [-6.39, 1.803, -4.451], [-1.278, 4.517, -3.194], [-1.278, 0.903, -3.194], [-6.387, 4.517, -3.194], [-6.387, 0.903, -3.194], [-3.832, 4.517, -3.194], [-3.832, 0.903, -3.194], [0.0, 0.0, -3.194], [0.0, 3.613, -3.194], [-5.11, 0.0, -3.194], [-5.11, 3.613, -3.194], [-2.555, 0.0, -3.194], [-2.555, 3.613, -3.194], [0.0, 6.323, -1.916], [0.0, 2.71, -1.916], [-5.11, 6.323, -1.916], [-5.11, 2.71, -1.916], [-2.555, 6.323, -1.916], [-2.555, 2.71, -1.916], [-6.387, 1.807, -1.916], [-6.387, 5.42, -1.916], [-3.832, 1.807, -1.916], [-3.832, 5.42, -1.916], [-1.278, 1.807, -1.916], [-1.278, 5.42, -1.916], [-6.387, 0.903, -0.639], [-6.387, 4.517, -0.639], [-3.832, 0.903, -0.639], [-3.832, 4.517, -0.639], [-1.278, 0.903, -0.639], [-1.278, 4.517, -0.639], [-5.11, 3.613, -0.639], [-5.11, 7.227, -0.639], [-2.555, 3.613, -0.639], [-2.555, 7.227, -0.639], [0.0, 3.613, -0.639], [0.0, 7.227, -0.639], [-5.11, 2.71, 0.639], [-5.11, 6.323, 0.639], [-2.555, 2.71, 0.639], [-2.555, 6.323, 0.639], [-7.665, 2.71, 0.639], [-7.665, 6.323, 0.639], [-3.832, 5.42, 0.639], [-3.832, 1.807, 0.639], [-1.278, 5.42, 0.639], [-1.278, 1.807, 0.639], [-6.387, 5.42, 0.639], [-6.387, 1.807, 0.639], [-3.832, 4.517, 1.916], [-3.832, 0.903, 1.916], [-1.278, 4.517, 1.916], [-1.278, 0.903, 1.916], [-6.387, 4.517, 1.916], [-6.387, 0.903, 1.916], [-2.555, 0.0, 1.916], [-2.555, 3.613, 1.916], [0.0, 0.0, 1.916], [0.0, 3.613, 1.916], [-5.11, 0.0, 1.916], [-5.11, 3.613, 1.916], [-2.555, 6.323, 3.194], [-2.555, 2.71, 3.194], [0.0, 6.323, 3.194], [0.0, 2.71, 3.194], [-5.11, 6.323, 3.194], [-5.11, 2.71, 3.194], [-1.278, 1.807, 3.194], [-1.278, 5.42, 3.194], [-6.387, 1.807, 3.194], [-6.387, 5.42, 3.194], [-3.832, 1.807, 3.194], [-3.832, 5.42, 3.194], [-2.551, 0.001, 4.454], [-5.107, -0.001, 4.452], [-2.551, 3.616, 4.453], [-7.667, -0.003, 4.458], [-1.275, 0.905, 4.472], [-5.107, 3.617, 4.446], [-3.832, 0.9, 4.47], [-7.662, 3.614, 4.448], [-3.831, 4.519, 4.476], [-6.387, 4.512, 4.478], [-1.272, 4.516, 4.475], [-6.388, 0.896, 4.476], [-3.835, 1.802, 5.721], [-1.276, 1.805, 5.724], [-3.834, 5.416, 5.731], [-2.557, 2.696, 5.739], [-1.275, 5.412, 5.731], [-2.554, 6.305, 5.738], [-6.384, 5.41, 5.737], [0.005, 6.304, 5.755], [-5.113, 6.308, 5.747], [-6.388, 1.8, 5.733], [-5.113, 2.699, 5.74], [0.001, 2.699, 5.741], [-2.558, -0.012, 6.964], [-2.555, 3.602, 6.965], [0.003, -0.008, 6.987], [-5.113, -0.01, 6.987], [-5.115, 3.6, 6.986], [-7.668, 3.601, 6.985], [-3.836, 0.88, 7.009], [-1.277, 0.881, 7.015], [-3.838, 4.491, 7.021], [-6.389, 0.883, 7.026], [-1.278, 4.494, 7.024], [-6.391, 4.494, 7.046], [-3.836, 1.777, 8.274], [-1.286, 1.781, 8.277], [-3.844, 5.391, 8.289], [-1.285, 5.399, 8.288], [-2.56, 2.648, 8.306], [-2.57, 6.252, 8.306], [-6.389, 5.411, 8.312], [-6.392, 1.765, 8.324], [-7.673, 2.652, 8.347], [-5.113, 2.655, 8.348], [-5.109, 6.269, 8.364], [-7.672, 6.267, 8.36], [-2.564, 0.119, 9.273], [-2.56, 3.724, 9.292], [-0.016, 3.73, 9.36], [-5.119, 0.154, 9.366], [-5.103, 3.735, 9.359], [-7.664, 0.154, 9.359], [-3.81, 0.81, 9.595], [-1.305, 4.401, 9.604], [-6.393, 0.807, 9.601], [-1.311, 0.804, 9.589], [-3.813, 4.403, 9.606], [-6.394, 4.389, 9.66], [-2.554, 1.149, 11.805], [-2.559, 4.752, 11.855], [-6.387, 4.759, 12.143], [-4.456, 6.572, 12.396], [-0.655, 6.569, 12.394], [-4.465, 2.911, 12.395], [-0.648, 2.916, 12.395], [-6.386, 4.748, 15.037], [-2.553, 1.133, 15.008], [-4.469, 2.93, 15.153], [-4.465, 6.556, 15.161], [-0.637, 2.93, 15.155], [-0.64, 6.556, 15.162], [-2.554, 4.744, 15.007], [-6.386, 1.129, 15.157], [-6.383, 1.13, 17.972], [-2.551, 1.13, 17.891], [-6.384, 4.744, 17.92], [-2.551, 4.743, 17.843], [-0.636, 6.551, 17.916], [-4.467, 6.552, 17.916], [-0.635, 2.938, 17.909], [-4.468, 2.938, 17.907]]}, "structure_relaxed_in_r2scan": {"lattice_angstrom": [[0.0, 7.227, 0.0], [-7.665, 0.0, 0.0], [-0.0, 1.815, 35.591]], "species": ["S", "S", "Er", "Er", "Er", "Er", "S", "S", "S", "S", "S", "S", "Er", "Er", "Er", "N", "N", "N", "N", "N", "N", "B", "B", "B", "B", "B", "B", "N", "N", "N", "N", "B", "B", "N", "N", "B", "B", "B", "B", "N", "N", "N", "N", "N", "N", "B", "B", "B", "B", "B", "B", "N", "N", "N", "N", "B", "B", "B", "N", "B", "B", "N", "B", "N", "N", "N", "N", "N", "N", "B", "B", "B", "B", "B", "B", "N", "N", "N", "N", "N", "N", "B", "B", "B", "B", "B", "B", "N", "N", "N", "N", "N", "N", "B", "B", "B", "B", "B", "B", "N", "N", "N", "N", "N", "N", "B", "B", "B", "B", "B", "B", "N", "N", "N", "N", "N", "N", "B", "B", "B", "B", "B", "B", "N", "N", "N", "N", "N", "N", "B", "B", "B", "B", "B", "B", "N", "N", "N", "N", "N", "N", "B", "B", "B", "B", "B", "B", "B", "B", "B", "B", "N", "B", "N", "B", "N", "N", "N", "N", "B", "B", "B", "N", "B", "N", "B", "N", "N", "B", "N", "N", "B", "B", "B", "B", "B", "B", "N", "N", "N", "N", "N", "N", "B", "B", "B", "B", "N", "N", "B", "B", "N", "N", "N", "N", "B", "B", "B", "B", "B", "B", "N", "N", "N", "N", "N", "N", "Er", "Er", "Er", "S", "S", "S", "S", "S", "S", "Er", "Er", "Er", "Er", "S", "S", "Er", "Er", "Er", "Er", "S", "S", "S", "S"], "cartesian_positions_angstrom": [[-2.555, 3.132, -15.082], [-6.387, 6.748, -15.011], [-4.465, 4.935, -15.025], [-4.476, 1.34, -14.966], [-0.633, 1.34, -14.966], [-0.644, 4.935, -15.025], [-6.387, 3.141, -15.044], [-2.555, 6.755, -14.967], [-0.669, 4.915, -12.394], [-4.44, 4.914, -12.394], [-0.605, 1.308, -12.318], [-4.505, 1.308, -12.318], [-2.555, 6.75, -12.028], [-6.387, 6.681, -11.639], [-6.388, 3.262, -11.543], [-2.556, 6.273, -9.64], [-5.114, 6.289, -9.569], [-5.126, 2.657, -9.553], [-2.555, 2.668, -9.575], [-7.66, 6.288, -9.569], [-7.649, 2.658, -9.553], [-3.828, 1.998, -9.378], [-1.281, 1.998, -9.378], [-3.857, 5.603, -9.382], [-1.253, 5.604, -9.382], [-6.387, 5.381, -9.578], [-6.388, 1.886, -9.369], [-1.275, 0.892, -8.333], [-3.835, 0.892, -8.333], [-1.276, 4.517, -8.334], [-3.834, 4.516, -8.334], [-2.555, 3.634, -8.36], [-2.555, 0.031, -8.34], [-6.387, 0.865, -8.285], [-6.387, 4.492, -8.29], [-5.12, -0.019, -8.336], [-5.128, 3.621, -8.323], [0.01, -0.018, -8.337], [-7.648, 3.622, -8.322], [-2.553, 6.336, -7.037], [-2.556, 2.724, -7.024], [-5.107, 6.322, -7.014], [-0.004, 6.325, -7.015], [-5.106, 2.709, -7.017], [-0.003, 2.71, -7.016], [-1.274, 5.432, -7.011], [-1.28, 1.821, -7.01], [-3.835, 5.434, -7.014], [-3.829, 1.819, -7.009], [-6.389, 5.416, -7.028], [-6.387, 1.804, -7.0], [-3.83, 4.519, -5.754], [-3.832, 0.901, -5.752], [-1.278, 0.903, -5.753], [-1.282, 4.517, -5.751], [-2.554, 0.003, -5.748], [-2.557, 3.613, -5.748], [-5.11, 3.612, -5.746], [-6.385, 4.515, -5.745], [0.002, 3.616, -5.748], [-7.663, -0.002, -5.744], [-6.388, 0.905, -5.736], [-5.114, -0.002, -5.745], [-2.555, 6.321, -4.472], [-5.108, 2.71, -4.468], [-0.003, 2.714, -4.471], [-2.555, 2.71, -4.468], [-7.664, 6.323, -4.468], [-5.109, 6.323, -4.468], [-3.834, 5.42, -4.47], [-3.832, 1.806, -4.469], [-1.276, 5.421, -4.47], [-1.277, 1.807, -4.469], [-6.387, 5.417, -4.47], [-6.389, 1.811, -4.462], [-1.278, 4.517, -3.194], [-1.278, 0.903, -3.194], [-6.387, 4.517, -3.194], [-6.387, 0.903, -3.194], [-3.832, 4.517, -3.194], [-3.832, 0.903, -3.194], [0.0, 0.0, -3.194], [0.0, 3.613, -3.194], [-5.11, 0.0, -3.194], [-5.11, 3.613, -3.194], [-2.555, 0.0, -3.194], [-2.555, 3.613, -3.194], [0.0, 6.323, -1.916], [0.0, 2.71, -1.916], [-5.11, 6.323, -1.916], [-5.11, 2.71, -1.916], [-2.555, 6.323, -1.916], [-2.555, 2.71, -1.916], [-6.387, 1.807, -1.916], [-6.387, 5.42, -1.916], [-3.832, 1.807, -1.916], [-3.832, 5.42, -1.916], [-1.278, 1.807, -1.916], [-1.278, 5.42, -1.916], [-6.387, 0.903, -0.639], [-6.387, 4.517, -0.639], [-3.832, 0.903, -0.639], [-3.832, 4.517, -0.639], [-1.278, 0.903, -0.639], [-1.278, 4.517, -0.639], [-5.11, 3.613, -0.639], [-5.11, 7.227, -0.639], [-2.555, 3.613, -0.639], [-2.555, 7.227, -0.639], [0.0, 3.613, -0.639], [0.0, 7.227, -0.639], [-5.11, 2.71, 0.639], [-5.11, 6.323, 0.639], [-2.555, 2.71, 0.639], [-2.555, 6.323, 0.639], [-7.665, 2.71, 0.639], [-7.665, 6.323, 0.639], [-3.832, 5.42, 0.639], [-3.832, 1.807, 0.639], [-1.278, 5.42, 0.639], [-1.278, 1.807, 0.639], [-6.387, 5.42, 0.639], [-6.387, 1.807, 0.639], [-3.832, 4.517, 1.916], [-3.832, 0.903, 1.916], [-1.278, 4.517, 1.916], [-1.278, 0.903, 1.916], [-6.387, 4.517, 1.916], [-6.387, 0.903, 1.916], [-2.555, 0.0, 1.916], [-2.555, 3.613, 1.916], [0.0, 0.0, 1.916], [0.0, 3.613, 1.916], [-5.11, 0.0, 1.916], [-5.11, 3.613, 1.916], [-2.555, 6.323, 3.194], [-2.555, 2.71, 3.194], [0.0, 6.323, 3.194], [0.0, 2.71, 3.194], [-5.11, 6.323, 3.194], [-5.11, 2.71, 3.194], [-1.278, 1.807, 3.194], [-1.278, 5.42, 3.194], [-6.387, 1.807, 3.194], [-6.387, 5.42, 3.194], [-3.832, 1.807, 3.194], [-3.832, 5.42, 3.194], [-2.554, 0.007, 4.461], [-5.109, 0.001, 4.469], [-2.552, 3.612, 4.47], [-7.666, 0.003, 4.468], [-1.275, 0.909, 4.471], [-5.108, 3.618, 4.467], [-3.835, 0.907, 4.47], [-7.669, 3.613, 4.471], [-3.829, 4.518, 4.469], [-6.391, 4.515, 4.472], [-1.277, 4.52, 4.47], [-6.387, 0.903, 4.468], [-3.835, 1.81, 5.747], [-1.276, 1.812, 5.749], [-3.828, 5.421, 5.746], [-2.557, 2.708, 5.743], [-1.282, 5.422, 5.748], [-2.556, 6.33, 5.735], [-6.386, 5.429, 5.746], [0.0, 6.325, 5.751], [-5.109, 6.326, 5.754], [-6.385, 1.808, 5.747], [-5.114, 2.719, 5.75], [0.007, 2.715, 5.755], [-2.553, -0.001, 7.005], [-2.553, 3.609, 7.028], [0.004, 0.015, 7.01], [-5.115, 0.017, 7.012], [-5.107, 3.629, 7.013], [-7.668, 3.629, 7.015], [-3.836, 0.903, 7.014], [-1.272, 0.905, 7.016], [-3.834, 4.516, 7.013], [-6.389, 0.923, 7.024], [-1.274, 4.518, 7.015], [-6.388, 4.533, 7.032], [-3.814, 1.811, 8.323], [-1.297, 1.813, 8.325], [-3.82, 5.402, 8.336], [-1.289, 5.404, 8.338], [-2.556, 2.685, 8.29], [-2.555, 6.286, 8.285], [-6.388, 5.453, 8.338], [-6.386, 1.831, 8.361], [-7.667, 2.709, 8.332], [-5.106, 2.71, 8.331], [-5.106, 6.311, 8.332], [-7.668, 6.314, 8.333], [-2.555, 0.063, 9.396], [-2.555, 3.575, 9.576], [-0.024, 3.797, 9.378], [-5.114, 0.194, 9.376], [-5.087, 3.797, 9.378], [-7.661, 0.196, 9.377], [-3.819, 0.852, 9.553], [-1.28, 4.48, 9.569], [-6.387, 0.863, 9.575], [-1.291, 0.854, 9.553], [-3.83, 4.48, 9.568], [-6.388, 4.467, 9.641], [-2.555, 1.456, 11.534], [-2.555, 4.898, 11.624], [-6.388, 4.945, 12.021], [-4.444, 6.735, 12.336], [-0.667, 6.734, 12.336], [-4.494, 3.122, 12.409], [-0.617, 3.122, 12.409], [-6.388, 4.956, 14.997], [-2.555, 1.342, 15.081], [-4.475, 3.137, 15.033], [-4.466, 6.768, 14.972], [-0.636, 3.137, 15.033], [-0.644, 6.768, 14.972], [-2.555, 4.951, 15.05], [-6.388, 1.335, 15.116], [-6.388, 1.339, 17.828], [-2.555, 1.341, 17.841], [-6.388, 4.954, 17.785], [-2.555, 4.952, 17.798], [-0.64, 6.76, 17.778], [-4.47, 6.76, 17.778], [-0.638, 3.147, 17.826], [-4.473, 3.147, 17.826]]}}, {"contact_face": "(311)", "contact_strains_percent": [0.1, -6.1], "area_angstrom2": 46.2, "formula": "B80Er14N80S16", "electron_barrier_eV": 2.3, "hole_barrier_eV": 3.48, "interface_energy_J_per_m2": 2.61, "rough_electron_barriers_at_the_semiconductors_upper_and_lower_faces_from_the_field_in_its_middle_eV": [1.79, 2.81], "k_mesh": [4, 4, 1], "largest_force_eV_per_angstrom": 0.141, "relaxation_settled": true, "thickest_mixed_layer_angstrom": 0.0, "contact_atoms": 30, "contact_atoms_over_3.6_angstrom_from_the_semiconductors": 22, "structure_from_the_learned_potential": {"lattice_angstrom": [[-5.11, 3.613, 0.0], [-2.555, -7.227, 0.0], [-1.527, -1.321, 35.384]], "species": ["Er", "Er", "S", "S", "Er", "S", "Er", "S", "N", "N", "N", "N", "N", "B", "B", "B", "B", "B", "N", "N", "N", "B", "N", "N", "B", "B", "B", "B", "N", "N", "N", "N", "N", "B", "B", "B", "B", "B", "N", "N", "N", "B", "N", "B", "B", "B", "B", "N", "N", "N", "N", "N", "B", "N", "B", "B", "B", "B", "N", "N", "N", "N", "N", "B", "B", "B", "B", "B", "N", "N", "N", "N", "N", "B", "B", "B", "B", "B", "N", "N", "N", "N", "N", "B", "B", "B", "B", "B", "N", "N", "N", "N", "N", "B", "B", "B", "B", "B", "N", "N", "N", "N", "N", "B", "B", "B", "B", "B", "N", "N", "N", "N", "N", "B", "B", "B", "B", "B", "B", "B", "B", "N", "B", "N", "N", "N", "B", "N", "B", "N", "N", "B", "B", "B", "B", "N", "N", "N", "B", "B", "B", "B", "N", "B", "N", "N", "N", "N", "B", "B", "B", "N", "B", "B", "N", "N", "N", "N", "B", "B", "B", "B", "B", "N", "N", "N", "N", "N", "S", "Er", "S", "Er", "S", "S", "Er", "Er", "S", "S", "Er", "Er", "S", "S", "Er", "Er", "S", "S", "Er", "Er", "S", "S"], "cartesian_positions_angstrom": [[-4.468, -3.026, -14.227], [-3.174, 0.6, -14.19], [-3.444, -5.348, -13.329], [-2.174, -1.802, -13.344], [-0.245, -0.416, -11.936], [-5.585, -2.832, -11.886], [-6.465, -0.431, -11.807], [-4.138, 0.888, -11.754], [-2.534, -4.636, -9.647], [-2.549, -1.015, -9.613], [-5.124, 2.648, -9.582], [-5.132, -0.992, -9.562], [-5.104, -4.63, -9.547], [-3.822, 1.9, -9.43], [-3.836, -1.658, -9.351], [-3.844, -5.275, -9.34], [-6.376, -1.702, -9.311], [-1.292, -1.659, -9.315], [-3.83, -2.768, -8.348], [-3.839, 0.85, -8.34], [-1.272, 0.846, -8.326], [-5.108, -3.663, -8.321], [-1.281, -2.762, -8.326], [-6.385, -2.775, -8.319], [-2.56, -0.024, -8.311], [-5.112, -0.022, -8.294], [-2.553, -3.63, -8.297], [-2.554, -7.256, -8.285], [-2.56, -0.919, -7.025], [-2.55, -4.536, -7.034], [-5.113, -0.924, -7.017], [-5.118, 2.683, -7.016], [-5.105, -4.536, -7.021], [-3.83, 1.796, -6.993], [-3.833, -1.817, -6.988], [-3.832, -5.434, -6.984], [-6.384, -1.827, -6.979], [-1.286, -1.816, -6.978], [-3.83, -2.726, -5.752], [-3.828, -6.342, -5.747], [-6.388, -2.724, -5.74], [-2.553, -0.008, -5.726], [-3.828, 0.891, -5.749], [-5.108, -3.624, -5.73], [-7.662, -3.626, -5.725], [-2.553, -3.621, -5.732], [-5.102, -0.007, -5.728], [-1.276, -2.726, -5.746], [-5.103, 2.703, -4.467], [-2.553, -0.911, -4.468], [-5.106, -0.902, -4.47], [-2.55, -4.516, -4.472], [-3.822, -5.424, -4.458], [-5.097, -4.519, -4.47], [-3.82, 1.807, -4.456], [-6.382, -1.805, -4.453], [-3.832, -1.809, -4.457], [-1.273, -1.809, -4.454], [-3.832, -2.71, -3.194], [-3.832, 0.903, -3.194], [-1.278, -2.71, -3.194], [-3.832, -6.323, -3.194], [-6.387, -2.71, -3.194], [-2.555, 0.0, -3.194], [-5.11, -3.613, -3.194], [0.0, 0.0, -3.194], [-2.555, -3.613, -3.194], [-5.11, 0.0, -3.194], [-2.555, -0.903, -1.916], [-5.11, -4.517, -1.916], [-5.11, 2.71, -1.916], [-2.555, -4.517, -1.916], [-5.11, -0.903, -1.916], [-3.832, -5.42, -1.916], [-3.832, -1.807, -1.916], [-6.387, -1.807, -1.916], [-1.278, -1.807, -1.916], [-3.832, 1.807, -1.916], [-3.832, -6.323, -0.639], [-3.832, -2.71, -0.639], [-6.387, -2.71, -0.639], [-1.278, -2.71, -0.639], [-3.832, 0.903, -0.639], [-2.555, -3.613, -0.639], [-2.555, 0.0, -0.639], [-5.11, 0.0, -0.639], [-2.555, -7.227, -0.639], [-5.11, -3.613, -0.639], [-2.555, -4.517, 0.639], [-2.555, -0.903, 0.639], [-5.11, -0.903, 0.639], [-5.11, 2.71, 0.639], [-5.11, -4.517, 0.639], [-1.278, -1.807, 0.639], [-3.832, -5.42, 0.639], [-3.832, 1.807, 0.639], [-6.387, -1.807, 0.639], [-3.832, -1.807, 0.639], [-1.278, -2.71, 1.916], [-3.832, -6.323, 1.916], [-3.832, 0.903, 1.916], [-6.387, -2.71, 1.916], [-3.832, -2.71, 1.916], [-2.555, -7.227, 1.916], [-2.555, -3.613, 1.916], [-5.11, -3.613, 1.916], [-5.11, 0.0, 1.916], [-2.555, 0.0, 1.916], [-5.11, 2.71, 3.194], [-2.555, -4.517, 3.194], [-5.11, -4.517, 3.194], [-5.11, -0.903, 3.194], [-2.555, -0.903, 3.194], [-6.387, -1.807, 3.194], [-1.278, -1.807, 3.194], [-3.832, -1.807, 3.194], [-3.832, 1.807, 3.194], [-3.832, -5.42, 3.194], [-5.108, -3.612, 4.456], [-2.554, -0.001, 4.457], [-2.556, -3.612, 4.456], [-6.389, -2.713, 4.466], [-2.558, -7.225, 4.454], [-1.276, -2.716, 4.469], [-3.833, 0.901, 4.469], [-3.834, -2.71, 4.467], [-5.108, -0.001, 4.458], [-3.834, -6.322, 4.469], [-6.392, -1.806, 5.722], [-2.559, -0.918, 5.744], [-2.57, -4.527, 5.742], [-3.841, -1.81, 5.728], [-3.843, -5.425, 5.729], [-3.842, 1.796, 5.731], [-1.279, -1.819, 5.73], [-5.122, -4.529, 5.747], [-5.117, 2.698, 5.743], [-5.113, -0.914, 5.75], [-2.564, -0.01, 6.972], [-2.563, -3.62, 6.982], [-5.118, -3.613, 6.976], [-2.551, -7.237, 6.983], [-6.39, -2.714, 7.0], [-5.111, -0.016, 7.013], [-1.279, -2.736, 7.019], [-3.839, 0.889, 7.025], [-3.844, -2.72, 7.026], [-3.836, -6.344, 7.028], [-3.845, -5.428, 8.293], [-3.854, -1.807, 8.296], [-6.384, -1.822, 8.301], [-2.568, -0.961, 8.311], [-3.836, 1.784, 8.308], [-1.286, -1.841, 8.308], [-2.565, -4.572, 8.314], [-5.119, -4.563, 8.322], [-5.119, 2.659, 8.339], [-5.114, -0.937, 8.359], [-2.557, 0.136, 9.268], [-2.549, -3.476, 9.314], [-2.546, -7.079, 9.339], [-5.145, -3.472, 9.325], [-5.119, 0.08, 9.562], [-6.398, -2.78, 9.517], [-3.793, 0.829, 9.577], [-1.308, -2.781, 9.566], [-3.844, -2.831, 9.622], [-1.293, 0.783, 9.634], [-4.971, -0.48, 11.672], [-2.578, 0.867, 11.842], [-6.11, -4.04, 11.986], [-3.803, -2.766, 12.048], [-1.821, -1.378, 13.369], [-3.093, -5.066, 13.376], [-5.925, -0.153, 14.19], [-7.208, -3.774, 14.318], [-3.682, 1.102, 15.063], [-4.935, -2.471, 15.039], [-2.761, -1.194, 16.057], [-4.049, -4.804, 16.031], [-1.773, -3.541, 16.777], [-0.519, 0.088, 16.851], [-5.942, -2.248, 17.685], [-4.674, 1.359, 17.693], [-5.014, -4.578, 18.595], [-3.738, -0.961, 18.616], [-1.478, 0.31, 19.387], [-2.75, -3.311, 19.334], [-5.681, 1.592, 20.323], [-6.938, -1.999, 20.335]]}, "structure_relaxed_in_r2scan": {"lattice_angstrom": [[-5.11, 3.613, 0.0], [-2.555, -7.227, 0.0], [-1.436, -1.315, 34.717]], "species": ["Er", "Er", "S", "S", "Er", "S", "Er", "S", "N", "N", "N", "N", "N", "B", "B", "B", "B", "B", "N", "N", "N", "B", "N", "N", "B", "B", "B", "B", "N", "N", "N", "N", "N", "B", "B", "B", "B", "B", "N", "N", "N", "B", "N", "B", "B", "B", "B", "N", "N", "N", "N", "N", "B", "N", "B", "B", "B", "B", "N", "N", "N", "N", "N", "B", "B", "B", "B", "B", "N", "N", "N", "N", "N", "B", "B", "B", "B", "B", "N", "N", "N", "N", "N", "B", "B", "B", "B", "B", "N", "N", "N", "N", "N", "B", "B", "B", "B", "B", "N", "N", "N", "N", "N", "B", "B", "B", "B", "B", "N", "N", "N", "N", "N", "B", "B", "B", "B", "B", "B", "B", "B", "N", "B", "N", "N", "N", "B", "N", "B", "N", "N", "B", "B", "B", "B", "N", "N", "N", "B", "B", "B", "B", "N", "B", "N", "N", "N", "N", "B", "B", "B", "N", "B", "B", "N", "N", "N", "N", "B", "B", "B", "B", "B", "N", "N", "N", "N", "N", "S", "Er", "S", "Er", "S", "S", "Er", "Er", "S", "S", "Er", "Er", "S", "S", "Er", "Er", "S", "S", "Er", "Er", "S", "S"], "cartesian_positions_angstrom": [[-4.63, -2.97, -13.895], [-3.268, 0.675, -13.987], [-3.548, -5.296, -13.214], [-2.301, -1.752, -13.262], [-0.506, -0.445, -11.671], [-5.844, -2.716, -11.682], [-6.507, -0.158, -11.554], [-4.085, 1.018, -11.591], [-2.533, -4.582, -9.598], [-2.566, -0.925, -9.59], [-5.114, 2.722, -9.531], [-5.142, -0.93, -9.534], [-5.085, -4.572, -9.536], [-3.828, 1.931, -9.521], [-3.83, -1.579, -9.372], [-3.844, -5.231, -9.333], [-6.365, -1.709, -9.361], [-1.287, -1.772, -9.599], [-3.826, -2.709, -8.34], [-3.844, 0.902, -8.336], [-1.274, 0.89, -8.317], [-5.099, -3.614, -8.34], [-1.28, -2.717, -8.309], [-6.382, -2.738, -8.299], [-2.567, 0.007, -8.357], [-5.124, 0.03, -8.317], [-2.536, -3.584, -8.321], [-2.561, -7.236, -8.316], [-2.557, -0.899, -7.024], [-2.557, -4.516, -7.023], [-5.109, -0.903, -7.01], [-5.112, 2.709, -7.012], [-5.108, -4.515, -7.012], [-3.836, 1.809, -7.032], [-3.828, -1.794, -7.007], [-3.838, -5.415, -7.0], [-6.382, -1.802, -7.001], [-1.28, -1.805, -7.034], [-3.83, -2.713, -5.746], [-3.835, -6.327, -5.742], [-6.388, -2.714, -5.742], [-2.559, -0.003, -5.755], [-3.835, 0.901, -5.749], [-5.109, -3.617, -5.748], [-7.667, -3.619, -5.747], [-2.552, -3.614, -5.746], [-5.112, -0.0, -5.747], [-1.28, -2.712, -5.744], [-5.111, 2.708, -4.464], [-2.556, -0.902, -4.466], [-5.11, -0.903, -4.463], [-2.555, -4.519, -4.464], [-3.834, -5.419, -4.47], [-5.11, -4.516, -4.464], [-3.832, 1.807, -4.476], [-6.386, -1.807, -4.471], [-3.832, -1.804, -4.472], [-1.279, -1.807, -4.475], [-3.832, -2.71, -3.194], [-3.832, 0.903, -3.194], [-1.278, -2.71, -3.194], [-3.832, -6.323, -3.194], [-6.387, -2.71, -3.194], [-2.555, 0.0, -3.194], [-5.11, -3.613, -3.194], [0.0, 0.0, -3.194], [-2.555, -3.613, -3.194], [-5.11, 0.0, -3.194], [-2.555, -0.903, -1.916], [-5.11, -4.517, -1.916], [-5.11, 2.71, -1.916], [-2.555, -4.517, -1.916], [-5.11, -0.903, -1.916], [-3.832, -5.42, -1.916], [-3.832, -1.807, -1.916], [-6.387, -1.807, -1.916], [-1.278, -1.807, -1.916], [-3.832, 1.807, -1.916], [-3.832, -6.323, -0.639], [-3.832, -2.71, -0.639], [-6.387, -2.71, -0.639], [-1.278, -2.71, -0.639], [-3.832, 0.903, -0.639], [-2.555, -3.613, -0.639], [-2.555, 0.0, -0.639], [-5.11, 0.0, -0.639], [-2.555, -7.227, -0.639], [-5.11, -3.613, -0.639], [-2.555, -4.517, 0.639], [-2.555, -0.903, 0.639], [-5.11, -0.903, 0.639], [-5.11, 2.71, 0.639], [-5.11, -4.517, 0.639], [-1.278, -1.807, 0.639], [-3.832, -5.42, 0.639], [-3.832, 1.807, 0.639], [-6.387, -1.807, 0.639], [-3.832, -1.807, 0.639], [-1.278, -2.71, 1.916], [-3.832, -6.323, 1.916], [-3.832, 0.903, 1.916], [-6.387, -2.71, 1.916], [-3.832, -2.71, 1.916], [-2.555, -7.227, 1.916], [-2.555, -3.613, 1.916], [-5.11, -3.613, 1.916], [-5.11, 0.0, 1.916], [-2.555, 0.0, 1.916], [-5.11, 2.71, 3.194], [-2.555, -4.517, 3.194], [-5.11, -4.517, 3.194], [-5.11, -0.903, 3.194], [-2.555, -0.903, 3.194], [-6.387, -1.807, 3.194], [-1.278, -1.807, 3.194], [-3.832, -1.807, 3.194], [-3.832, 1.807, 3.194], [-3.832, -5.42, 3.194], [-5.111, -3.614, 4.466], [-2.556, -0.002, 4.464], [-2.554, -3.614, 4.465], [-6.388, -2.711, 4.464], [-2.555, -7.228, 4.466], [-1.277, -2.711, 4.471], [-3.832, 0.902, 4.47], [-3.833, -2.713, 4.471], [-5.11, -0.0, 4.47], [-3.834, -6.325, 4.473], [-6.386, -1.813, 5.739], [-2.556, -0.912, 5.742], [-2.558, -4.52, 5.745], [-3.84, -1.808, 5.746], [-3.832, -5.423, 5.748], [-3.833, 1.801, 5.748], [-1.273, -1.815, 5.748], [-5.108, -4.522, 5.751], [-5.11, 2.705, 5.75], [-5.11, -0.907, 5.752], [-2.561, -0.004, 6.989], [-2.557, -3.608, 7.0], [-5.114, -3.607, 7.009], [-2.549, -7.225, 7.008], [-6.387, -2.708, 7.0], [-5.106, -0.005, 7.04], [-1.275, -2.719, 7.02], [-3.831, 0.901, 7.02], [-3.838, -2.713, 7.029], [-3.834, -6.328, 7.035], [-3.841, -5.403, 8.335], [-3.852, -1.803, 8.339], [-6.38, -1.782, 8.316], [-2.558, -0.949, 8.293], [-3.823, 1.8, 8.342], [-1.274, -1.829, 8.344], [-2.564, -4.531, 8.312], [-5.114, -4.532, 8.337], [-5.11, 2.679, 8.336], [-5.102, -0.914, 8.348], [-2.558, 0.133, 9.278], [-2.539, -3.442, 9.341], [-2.536, -7.054, 9.359], [-5.162, -3.464, 9.428], [-5.108, 0.1, 9.62], [-6.414, -2.714, 9.478], [-3.775, 0.85, 9.553], [-1.304, -2.743, 9.573], [-3.837, -2.805, 9.632], [-1.291, 0.808, 9.62], [-4.926, -0.519, 11.538], [-2.514, 0.82, 11.812], [-6.012, -4.093, 11.715], [-3.777, -2.762, 12.117], [-1.685, -1.416, 13.116], [-2.977, -5.117, 13.103], [-5.867, -0.158, 13.994], [-7.131, -3.79, 14.045], [-3.572, 1.09, 14.716], [-4.852, -2.492, 14.696], [-2.704, -1.203, 15.704], [-3.979, -4.796, 15.674], [-1.733, -3.534, 16.447], [-0.459, 0.107, 16.497], [-5.862, -2.214, 17.265], [-4.641, 1.371, 17.274], [-5.019, -4.543, 18.226], [-3.711, -0.916, 18.202], [-1.462, 0.351, 18.958], [-2.728, -3.256, 18.896], [-5.662, 1.647, 19.831], [-6.912, -1.956, 19.839]]}}, {"contact_face": "(100)", "contact_strains_percent": [-0.4, -6.1], "area_angstrom2": 55.4, "formula": "B84Er17N84S21", "electron_barrier_eV": 1.95, "hole_barrier_eV": 3.83, "interface_energy_J_per_m2": 2.29, "rough_electron_barriers_at_the_semiconductors_upper_and_lower_faces_from_the_field_in_its_middle_eV": [1.77, 2.14], "k_mesh": [6, 4, 1], "largest_force_eV_per_angstrom": 0.259, "relaxation_settled": true, "thickest_mixed_layer_angstrom": 0.0, "contact_atoms": 38, "contact_atoms_over_3.6_angstrom_from_the_semiconductors": 24, "structure_from_the_learned_potential": {"lattice_angstrom": [[5.11, 0.0, 0.0], [0.0, 10.84, 0.0], [-0.627, -1.896, 34.619]], "species": ["S", "S", "S", "S", "Er", "Er", "Er", "S", "S", "S", "S", "Er", "Er", "Er", "S", "B", "N", "N", "N", "N", "N", "N", "B", "B", "B", "B", "B", "N", "N", "N", "N", "B", "B", "N", "B", "B", "N", "B", "B", "B", "N", "N", "N", "N", "N", "N", "B", "B", "B", "B", "B", "N", "N", "N", "B", "N", "N", "B", "N", "B", "B", "B", "B", "N", "N", "N", "N", "N", "N", "B", "B", "B", "B", "B", "B", "N", "N", "N", "N", "N", "N", "B", "B", "B", "B", "B", "B", "N", "N", "N", "N", "N", "N", "B", "B", "B", "B", "B", "B", "N", "N", "N", "N", "N", "N", "B", "B", "B", "B", "B", "B", "N", "N", "N", "N", "N", "N", "B", "B", "B", "B", "B", "B", "N", "N", "N", "N", "N", "N", "B", "B", "B", "B", "B", "B", "B", "B", "B", "B", "B", "N", "B", "N", "N", "N", "N", "N", "B", "B", "B", "B", "B", "B", "N", "N", "N", "N", "N", "N", "B", "B", "B", "B", "N", "B", "B", "N", "N", "N", "N", "N", "B", "B", "B", "B", "B", "B", "N", "N", "N", "N", "N", "N", "Er", "Er", "Er", "S", "S", "S", "S", "S", "Er", "S", "Er", "S", "Er", "Er", "S", "Er", "Er", "Er", "Er", "S", "S", "S", "S"], "cartesian_positions_angstrom": [[1.936, 2.45, -15.011], [4.286, 5.234, -14.645], [4.464, 10.373, -14.847], [1.892, 8.006, -14.799], [1.909, 10.748, -14.413], [4.457, 7.743, -14.032], [2.619, 3.86, -12.895], [0.039, 3.4, -12.17], [2.184, 0.051, -11.764], [4.958, 8.092, -11.412], [2.461, 6.02, -11.296], [2.412, 8.556, -10.546], [0.115, 1.433, -10.43], [5.028, 5.37, -10.378], [2.616, 2.772, -10.166], [2.566, 3.686, -8.437], [1.297, 8.009, -8.358], [3.884, 0.711, -8.378], [3.808, 8.014, -8.347], [1.268, 0.72, -8.373], [1.247, 4.507, -8.345], [3.872, 4.514, -8.331], [2.576, 0.105, -8.095], [5.106, 7.372, -8.065], [0.008, 3.793, -8.072], [2.557, 7.33, -8.015], [5.129, 0.059, -8.02], [2.562, 2.666, -7.132], [0.003, 2.654, -7.102], [2.554, 9.873, -7.056], [2.558, 6.263, -7.031], [3.827, 1.794, -7.047], [1.275, 5.396, -7.04], [5.109, 6.297, -7.039], [3.84, 5.392, -7.03], [1.294, 1.796, -7.044], [5.119, 9.838, -7.03], [3.828, 8.998, -6.986], [1.286, 8.993, -6.992], [2.56, 3.595, -5.776], [1.273, 4.496, -5.774], [3.843, 4.499, -5.762], [3.83, 0.887, -5.769], [1.285, 0.887, -5.771], [1.282, 8.109, -5.741], [3.834, 8.104, -5.738], [5.113, 3.605, -5.718], [0.003, 7.212, -5.705], [2.557, -0.004, -5.712], [2.558, 7.213, -5.696], [5.112, -0.002, -5.698], [2.553, 2.704, -4.496], [0.0, 2.696, -4.484], [-0.0, 6.306, -4.475], [1.277, 5.405, -4.466], [2.558, 9.929, -4.477], [2.555, 6.303, -4.477], [3.828, 1.806, -4.462], [0.001, 9.926, -4.468], [3.834, 5.407, -4.458], [1.283, 1.802, -4.464], [1.282, 9.031, -4.451], [3.833, 9.029, -4.453], [3.832, 4.517, -3.194], [3.832, 8.13, -3.194], [3.832, 0.903, -3.194], [1.278, 4.517, -3.194], [1.278, 8.13, -3.194], [1.278, 0.903, -3.194], [0.0, 7.227, -3.194], [0.0, 0.0, -3.194], [0.0, 3.613, -3.194], [2.555, 7.227, -3.194], [2.555, 0.0, -3.194], [2.555, 3.613, -3.194], [0.0, 6.323, -1.916], [0.0, 9.936, -1.916], [0.0, 2.71, -1.916], [2.555, 6.323, -1.916], [2.555, 9.936, -1.916], [2.555, 2.71, -1.916], [1.278, 9.033, -1.916], [1.278, 1.807, -1.916], [1.278, 5.42, -1.916], [3.832, 9.033, -1.916], [3.832, 1.807, -1.916], [3.832, 5.42, -1.916], [1.278, 8.13, -0.639], [1.278, 0.903, -0.639], [1.278, 4.517, -0.639], [3.832, 8.13, -0.639], [3.832, 0.903, -0.639], [3.832, 4.517, -0.639], [2.555, 0.0, -0.639], [2.555, 3.613, -0.639], [2.555, 7.227, -0.639], [5.11, 0.0, -0.639], [5.11, 3.613, -0.639], [5.11, 7.227, -0.639], [2.555, 9.936, 0.639], [2.555, 2.71, 0.639], [2.555, 6.323, 0.639], [0.0, 9.936, 0.639], [0.0, 2.71, 0.639], [0.0, 6.323, 0.639], [3.832, 1.807, 0.639], [3.832, 5.42, 0.639], [3.832, 9.033, 0.639], [1.278, 1.807, 0.639], [1.278, 5.42, 0.639], [1.278, 9.033, 0.639], [3.832, 0.903, 1.916], [3.832, 4.517, 1.916], [3.832, 8.13, 1.916], [1.278, 0.903, 1.916], [1.278, 4.517, 1.916], [1.278, 8.13, 1.916], [0.0, 3.613, 1.916], [0.0, 7.227, 1.916], [0.0, 0.0, 1.916], [2.555, 3.613, 1.916], [2.555, 7.227, 1.916], [2.555, 0.0, 1.916], [0.0, 2.71, 3.194], [0.0, 6.323, 3.194], [0.0, 9.936, 3.194], [2.555, 2.71, 3.194], [2.555, 6.323, 3.194], [2.555, 9.936, 3.194], [1.278, 5.42, 3.194], [1.278, 9.033, 3.194], [1.278, 1.807, 3.194], [3.832, 5.42, 3.194], [3.832, 9.033, 3.194], [3.832, 1.807, 3.194], [0.004, -0.002, 4.446], [2.561, 3.615, 4.452], [5.103, 3.612, 4.452], [2.554, -0.005, 4.448], [2.555, 7.23, 4.458], [3.833, 0.89, 4.482], [0.001, 7.225, 4.459], [1.279, 0.895, 4.48], [1.274, 4.505, 4.481], [3.833, 4.518, 4.486], [1.275, 8.121, 4.484], [3.835, 8.12, 4.492], [3.829, 1.799, 5.697], [1.276, 1.803, 5.709], [1.274, 9.026, 5.706], [1.274, 5.414, 5.704], [3.829, 5.425, 5.716], [3.828, 9.033, 5.716], [-0.008, 2.688, 5.755], [2.557, 2.691, 5.756], [2.547, 9.921, 5.765], [-0.002, 9.916, 5.752], [2.548, 6.307, 5.77], [5.109, 6.309, 5.777], [2.556, 3.591, 6.999], [5.096, 3.592, 6.997], [2.542, 10.827, 7.014], [0.004, 10.815, 7.007], [3.83, 0.838, 7.052], [2.548, 7.209, 7.042], [5.103, 7.214, 7.046], [1.27, 0.865, 7.067], [1.271, 4.433, 7.057], [3.825, 4.465, 7.07], [1.272, 8.069, 7.087], [3.824, 8.086, 7.121], [3.825, 1.914, 8.035], [1.278, 5.521, 8.029], [1.272, 9.166, 8.053], [1.274, 1.95, 8.094], [3.832, 5.542, 8.104], [3.827, 9.198, 8.122], [2.572, 2.602, 8.365], [5.082, 2.597, 8.359], [0.018, 9.852, 8.368], [2.526, 9.855, 8.362], [0.019, 6.18, 8.372], [2.536, 6.184, 8.376], [1.267, 0.04, 10.362], [3.828, 3.235, 10.503], [1.267, 6.185, 10.69], [3.823, 0.646, 11.161], [1.272, 3.288, 11.291], [3.822, 5.756, 11.44], [1.27, 8.612, 11.475], [1.268, 5.899, 14.153], [3.826, 0.46, 13.937], [1.27, 0.496, 14.08], [1.272, 8.597, 14.211], [3.82, 3.169, 14.291], [1.266, 3.217, 14.029], [3.824, 5.906, 14.204], [3.826, 8.615, 14.221], [1.27, 5.93, 17.049], [3.808, 3.152, 17.413], [1.278, 0.479, 17.012], [3.831, 8.593, 17.026], [1.255, 3.201, 16.817], [3.832, 0.499, 16.733], [1.276, 8.633, 17.052], [3.824, 5.848, 17.02]]}, "structure_relaxed_in_r2scan": {"lattice_angstrom": [[5.11, 0.0, 0.0], [0.0, 10.84, 0.0], [-0.642, -2.008, 34.223]], "species": ["S", "S", "S", "S", "Er", "Er", "Er", "S", "S", "S", "S", "Er", "Er", "Er", "S", "B", "N", "N", "N", "N", "N", "N", "B", "B", "B", "B", "B", "N", "N", "N", "N", "B", "B", "N", "B", "B", "N", "B", "B", "B", "N", "N", "N", "N", "N", "N", "B", "B", "B", "B", "B", "N", "N", "N", "B", "N", "N", "B", "N", "B", "B", "B", "B", "N", "N", "N", "N", "N", "N", "B", "B", "B", "B", "B", "B", "N", "N", "N", "N", "N", "N", "B", "B", "B", "B", "B", "B", "N", "N", "N", "N", "N", "N", "B", "B", "B", "B", "B", "B", "N", "N", "N", "N", "N", "N", "B", "B", "B", "B", "B", "B", "N", "N", "N", "N", "N", "N", "B", "B", "B", "B", "B", "B", "N", "N", "N", "N", "N", "N", "B", "B", "B", "B", "B", "B", "B", "B", "B", "B", "B", "N", "B", "N", "N", "N", "N", "N", "B", "B", "B", "B", "B", "B", "N", "N", "N", "N", "N", "N", "B", "B", "B", "B", "N", "B", "B", "N", "N", "N", "N", "N", "B", "B", "B", "B", "B", "B", "N", "N", "N", "N", "N", "N", "Er", "Er", "Er", "S", "S", "S", "S", "S", "Er", "S", "Er", "S", "Er", "Er", "S", "Er", "Er", "Er", "Er", "S", "S", "S", "S"], "cartesian_positions_angstrom": [[2.04, 2.376, -14.902], [4.204, 5.3, -14.624], [4.492, 10.451, -14.722], [1.942, 8.118, -14.713], [1.937, 10.758, -14.102], [4.517, 7.793, -14.048], [2.63, 3.885, -12.838], [0.033, 3.277, -12.315], [2.201, 0.039, -11.538], [4.9, 8.082, -11.452], [2.418, 5.972, -11.268], [2.35, 8.463, -10.587], [0.044, 1.69, -10.241], [5.027, 5.06, -10.337], [2.599, 2.885, -10.162], [2.559, 3.851, -8.481], [1.294, 8.065, -8.339], [3.865, 0.778, -8.318], [3.801, 8.067, -8.33], [1.253, 0.785, -8.307], [1.256, 4.596, -8.316], [3.857, 4.598, -8.307], [2.559, 0.164, -8.081], [5.1, 7.402, -8.086], [0.01, 3.673, -8.358], [2.554, 7.363, -8.021], [5.112, 0.109, -7.998], [2.558, 2.71, -7.087], [0.001, 2.708, -7.056], [2.555, 9.916, -7.042], [2.553, 6.316, -7.005], [3.831, 1.86, -7.074], [1.267, 5.417, -7.074], [5.109, 6.346, -7.024], [3.843, 5.419, -7.068], [1.283, 1.86, -7.07], [5.11, 9.87, -7.016], [3.819, 9.017, -7.032], [1.289, 9.02, -7.03], [2.555, 3.621, -5.792], [1.274, 4.519, -5.756], [3.836, 4.519, -5.755], [3.834, 0.906, -5.752], [1.276, 0.908, -5.749], [1.281, 8.13, -5.736], [3.828, 8.129, -5.732], [5.11, 3.619, -5.771], [-0.0, 7.223, -5.725], [2.554, 0.025, -5.718], [2.554, 7.217, -5.716], [5.111, 0.016, -5.708], [2.555, 2.711, -4.48], [-0.001, 2.71, -4.473], [-0.0, 6.32, -4.468], [1.278, 5.408, -4.48], [2.555, 9.937, -4.469], [2.555, 6.32, -4.464], [3.831, 1.817, -4.474], [0.0, 9.936, -4.464], [3.832, 5.408, -4.479], [1.278, 1.817, -4.473], [1.278, 9.034, -4.466], [3.831, 9.034, -4.465], [3.832, 4.517, -3.194], [3.832, 8.13, -3.194], [3.832, 0.903, -3.194], [1.278, 4.517, -3.194], [1.278, 8.13, -3.194], [1.278, 0.903, -3.194], [0.0, 7.227, -3.194], [0.0, 0.0, -3.194], [0.0, 3.613, -3.194], [2.555, 7.227, -3.194], [2.555, 0.0, -3.194], [2.555, 3.613, -3.194], [0.0, 6.323, -1.916], [0.0, 9.936, -1.916], [0.0, 2.71, -1.916], [2.555, 6.323, -1.916], [2.555, 9.936, -1.916], [2.555, 2.71, -1.916], [1.278, 9.033, -1.916], [1.278, 1.807, -1.916], [1.278, 5.42, -1.916], [3.832, 9.033, -1.916], [3.832, 1.807, -1.916], [3.832, 5.42, -1.916], [1.278, 8.13, -0.639], [1.278, 0.903, -0.639], [1.278, 4.517, -0.639], [3.832, 8.13, -0.639], [3.832, 0.903, -0.639], [3.832, 4.517, -0.639], [2.555, 0.0, -0.639], [2.555, 3.613, -0.639], [2.555, 7.227, -0.639], [5.11, 0.0, -0.639], [5.11, 3.613, -0.639], [5.11, 7.227, -0.639], [2.555, 9.936, 0.639], [2.555, 2.71, 0.639], [2.555, 6.323, 0.639], [0.0, 9.936, 0.639], [0.0, 2.71, 0.639], [0.0, 6.323, 0.639], [3.832, 1.807, 0.639], [3.832, 5.42, 0.639], [3.832, 9.033, 0.639], [1.278, 1.807, 0.639], [1.278, 5.42, 0.639], [1.278, 9.033, 0.639], [3.832, 0.903, 1.916], [3.832, 4.517, 1.916], [3.832, 8.13, 1.916], [1.278, 0.903, 1.916], [1.278, 4.517, 1.916], [1.278, 8.13, 1.916], [0.0, 3.613, 1.916], [0.0, 7.227, 1.916], [0.0, 0.0, 1.916], [2.555, 3.613, 1.916], [2.555, 7.227, 1.916], [2.555, 0.0, 1.916], [0.0, 2.71, 3.194], [0.0, 6.323, 3.194], [0.0, 9.936, 3.194], [2.555, 2.71, 3.194], [2.555, 6.323, 3.194], [2.555, 9.936, 3.194], [1.278, 5.42, 3.194], [1.278, 9.033, 3.194], [1.278, 1.807, 3.194], [3.832, 5.42, 3.194], [3.832, 9.033, 3.194], [3.832, 1.807, 3.194], [0.004, 0.001, 4.467], [2.556, 3.616, 4.468], [5.109, 3.614, 4.469], [2.55, -0.0, 4.468], [2.552, 7.227, 4.476], [3.832, 0.897, 4.465], [0.003, 7.228, 4.475], [1.278, 0.901, 4.467], [1.277, 4.519, 4.468], [3.833, 4.525, 4.472], [1.278, 8.135, 4.482], [3.832, 8.127, 4.48], [3.833, 1.817, 5.709], [1.278, 1.806, 5.756], [1.278, 9.05, 5.735], [1.277, 5.419, 5.736], [3.833, 5.435, 5.736], [3.833, 9.047, 5.737], [-0.003, 2.711, 5.737], [2.558, 2.711, 5.735], [2.557, 9.94, 5.753], [-0.002, 9.94, 5.752], [2.552, 6.335, 5.757], [5.113, 6.335, 5.756], [2.56, 3.608, 7.05], [5.104, 3.609, 7.052], [2.531, 10.873, 7.055], [0.023, 10.872, 7.054], [3.832, 0.886, 7.026], [2.558, 7.221, 7.089], [5.108, 7.221, 7.089], [1.277, 0.91, 7.025], [1.278, 4.476, 7.016], [3.832, 4.522, 7.017], [1.278, 8.104, 7.065], [3.833, 8.13, 7.084], [3.832, 2.008, 7.997], [1.279, 5.518, 8.081], [1.278, 9.195, 8.084], [1.278, 1.832, 8.393], [3.833, 5.608, 8.074], [3.832, 9.235, 8.112], [2.597, 2.696, 8.302], [5.067, 2.695, 8.304], [0.017, 9.896, 8.329], [2.537, 9.896, 8.329], [0.015, 6.234, 8.339], [2.542, 6.234, 8.337], [1.267, 0.214, 10.344], [3.816, 3.158, 10.359], [1.257, 6.078, 10.625], [3.822, 0.639, 11.12], [1.261, 3.231, 11.231], [3.814, 5.628, 11.326], [1.274, 8.544, 11.153], [1.268, 5.86, 13.896], [3.824, 0.436, 13.767], [1.27, 0.436, 13.879], [1.269, 8.532, 13.776], [3.818, 3.138, 14.105], [1.264, 3.184, 13.872], [3.823, 5.855, 14.043], [3.824, 8.572, 14.013], [1.273, 5.88, 16.754], [3.804, 3.134, 17.083], [1.275, 0.425, 16.817], [3.83, 8.544, 16.833], [1.25, 3.141, 16.644], [3.831, 0.44, 16.528], [1.275, 8.574, 16.674], [3.826, 5.841, 16.861]]}}], "notes_on_the_results": {"notes": ["the relaxation of cell 1 stopped before it had settled, so those values aren't a fully relaxed interface's", "the search could add or remove atoms at the chemical potentials given, as if from a reservoir, and the interface energy includes what that gained; had the two crystals been their only source, with pure elements left over, the same cells would give 3.21 J/m², or less if those elements reacted in turn"]}, "run_times": ["structure search with the learned potential PET-MAD, 5 runs (156 to 230 atoms): 771 to 956 s each on 16 vCPUs (AMD EPYC, Intel Xeon).", "r²SCAN relaxation in our DFT code, 3 runs (190 to 230 atoms): 396 to 2,366 s each on 16 vCPUs (Intel Xeon).", "r²SCAN single point in our DFT code (230 atoms): 898 s on 16 vCPUs (Intel Xeon).", "r²SCAN single point in our DFT code, 2 runs (190 to 206 atoms): 127 to 505 s each on 16 vCPUs (Intel Xeon)."]}